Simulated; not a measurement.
{"formula": "WFe5Al4", "space_group": "P4/mmm", "property": "orbital make-up of the electronic states", "method": {"name": "r²SCAN, with Löwdin's projections of the states", "program": "our DFT code", "known_error": "In our tests on 61 crystals, our DFT code and VASP agreed within 0.05 eV on a centre and 1 point on a share nine times in ten, but another choice of orbitals often changes a share by 10 to 60% of itself, and typically moves a centre by 0.1 eV, or by 0.3 for an early metal's d and 0.7 for a metal's p."}, "notes": ["Our DFT code projects the states on free atoms' orbitals, made orthogonal by Löwdin's method, and our own script averages over energy, so counts and shares are approximate.", "A shell's centre is the mean energy of the middle 80% of its filled states, over all its element's atoms, and its marks are the means around their 10% and 90% points. Its count includes its share of the bonds, so a formally empty shell has one too.", "Energies are from the Fermi level, and states are counted down to −12 eV, or −17 for W 5d and Al 3p. A shell may have gaps between its marks, so its centre is a mean and needn't be a level. Weight in a distant band can pull a mark far out, and the centre too.", "Densities of states are of both spins, and are converged to about 5%, except beside narrow peaks and in dips. Those at the Fermi level are averaged over about 0.1 eV, so beside a steep edge they take in its tail.", "The rest of the states lies in shells that aren't named, such as most elements' outer s, or in no orbital, as between the atoms. Most metals' empty p shells aren't projected on, so their neighbours' counts and shares take in part of that weight.", "These states are calculated without spin–orbit coupling, which would split W 5d.", "The remaining notes are on the crystal's structure and ground state.", "r²SCAN puts the magnetic metals Cr, Fe and Co too low in energy beside many of their compounds, so one that has been made can seem unstable, most of all where that element is among its competing phases.", "r²SCAN can give a metal moments that are too large, or that the real one lacks, and can choose the wrong order."], "values": {"filled_shells": {"W 5d": {"electrons_per_atom": 5.0, "centre_eV": -2.64, "lower_mark_eV": -4.9, "upper_mark_eV": -0.7}, "Fe 3d": {"electrons_per_atom": 6.9, "centre_eV": -2.31, "lower_mark_eV": -4.3, "upper_mark_eV": -0.7}, "Al 3p": {"electrons_per_atom": 2.4, "centre_eV": -4.0, "lower_mark_eV": -7.8, "upper_mark_eV": -1.2}}, "states_at_the_fermi_level_per_eV_per_atom": 0.52, "mean_states_per_eV_per_atom_in_ranges_from_the_fermi_level": {"−1.5 to 0 eV": 1.01, "−0.3 to 0 eV": 0.62, "0 to 0.3 eV": 0.51, "0 to 1.5 eV": 0.54}, "shares_at_the_fermi_level_percent": {"Fe 3d": 73, "Al 3p": 10, "W 5d": 8, "the rest": 9}, "states_at_the_fermi_level_per_eV_per_atom_of_its_element": {"W 5d": 0.44, "Fe 3d": 0.75, "Al 3p": 0.13}}, "structure": {"cell": {"a": 2.976, "c": 14.315}, "sites": [["W", "1a", 0, 0, 0], ["Fe", "1d", 0.5, 0.5, 0.5], ["Fe", "2h", 0.5, 0.5, 0.1062], ["Fe", "2h", 0.5, 0.5, 0.3063], ["Al", "2g", 0, 0, 0.2058], ["Al", "2g", 0, 0, 0.4022]], "relaxed_in": "r²SCAN", "starting_structure": "a calculated one from the Alexandria database"}, "ground_state": {"method": "r²SCAN", "program": "our DFT code", "energy_above_hull_meV_per_atom": 83, "magnetic_order": "antiferromagnetic"}, "notes_on_the_results": {"notes": ["Within 1.5 eV of the Fermi level the density of states, per eV and atom and averaged over about 0.1 eV, is highest (1.76) at −1.00 eV. It stays above half of that from −1.63 to −0.58 eV, which reaches beyond those 1.5 eV. Within 1.5 eV of the Fermi level it is lowest (0.43) at +1.35 eV."]}, "run_times": {"this_property": ["Our DFT code, r²SCAN single point with density of states (20 atoms, 9×9×9 k-mesh, 16×16×16 k-mesh for the density of states, spin-polarised): 4.2 min on 16 vCPUs (Intel Xeon)."]}}